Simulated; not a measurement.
{"formula": "KSbO3", "space_group": "Fd-3m", "property": "Mössbauer parameters", "of": {"nucleus": "121Sb"}, "method": {"name": "r²SCAN", "program": "dft", "known_error": "In our tests its isomer shifts missed 16 measured ones by 0.5 mm/s on average, and its quadrupole couplings missed 83 measured ones of various elements, three of them Sb's, by 10% in the median."}, "notes": ["The parameters are for atoms at rest. Velocities are for the γ ray of 37.13 keV. The coupling is eQVzz, for the ground level's tabulated quadrupole moment Q of −543 mb (Stone, IAEA, INDC(NDS)-0833, 2021).", "The isomer shift is against InSb, from the density at the nucleus by a straight line that is fitted to the measured shifts of 16 sites. In our tests that line put InSb itself at +0.47 mm/s, and not at zero. How well it ranks similar crystals hasn't been tested.", "Spin–orbit coupling is left out, which can move the gradients at and beside Sb. In our tests it moved some heavy elements' by next to nothing, and Bi's in Bi₂Se₃ by over half.", "The remaining notes are on the crystal's structure and ground state.", "A real form can lie above another if it is made at high pressure or temperature. DFT can also misrank two forms, as r²SCAN puts rutile above anatase, and hcp Co above bcc.", "The gap in r²SCAN is typically 20 to 30% too narrow, by our tests."], "caution": "The crystal's structure or ground state is in some doubt; see the notes after the results.", "structure": {"origin_choice": 2, "cell": {"a": 10.491}, "sites": [["K", "16c", 0, 0, 0], ["Sb", "16d", 0.5, 0.5, 0.5], ["O", "48f", 0.4305, 0.125, 0.125]], "relaxed_in": "r²SCAN", "starting_structure": "a calculated one from the Materials Project"}, "values": {"sites": {"Sb": {"isomer_shift_mm_per_s": 8.52, "quadrupole_coupling_mm_per_s": 1.02, "Vzz_1e21_V_per_m2": -2.32, "asymmetry": 0, "Vzz_axis": "along ⟨111⟩"}}}, "ground_state": {"method": "r²SCAN", "program": "dft", "energy_above_hull_meV_per_atom": 20, "magnetic_order": "none"}, "notes_on_the_results": {"notes": ["By Löwdin's projections, Sb's valence shell holds 0.97 s and 1.77 p electrons, of which the p orbital along the axis of Vzz holds 0.60 electrons, and the two across it 0.59 each on average. These counts move charge from anions to cations, so they compare only between sites with like neighbours, and to about 0.03 electron. In our tests an imbalance of under 0.2 electron followed the gradient poorly. In a few test crystals an s electron was worth about −19 mm/s of shift, and a p electron +1.", "The remaining notes are on the crystal's structure and ground state.", "The crystal lies 20 meV per atom above another structure of this formula, a measured one (COD 1011292) in space group Pn-3."]}, "run_times": {"this_property": ["r²SCAN single point with electric field gradients (20 atoms, 5×5×5 k-mesh): 8 s on 4 vCPUs (AMD EPYC).", "r²SCAN single point (20 atoms, 5×5×5 k-mesh): 10 s on 4 vCPUs (AMD EPYC).", "Together these used 72 vCPU-seconds."]}}